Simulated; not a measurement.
{"formula": "Mg2InMoO6", "space_group": "P1", "property": "band gap and magnetic moments under pressure", "method": {"name": "r²SCAN+U (U = 2.7 eV on Mo), from cells of slightly less and more volume with the shape and atoms relaxed, at 0 K", "program": "dft", "known_error": "In our tests of r²SCAN on nine mostly stiff crystals without moments, the gap's dE/d ln V was on average 1.0 eV from the measured one and its dE/dP 7 meV per GPa, though a soft crystal's error per GPa can be many times that, and those tests say nothing of a magnet's slopes."}, "notes": ["The remaining notes are on the crystal's structure and ground state.", "The gap in r²SCAN+U may be too narrow, but a U on Mo or W can also open a gap in a crystal that is really a metal.", "r²SCAN+U can choose the wrong magnetic order, or give one to a crystal that really has none.", "A U can give moments to a compound with one d electron that really has none, as it does the metal SrVO₃, and VO₂, whose ions really pair."], "caution": "Some of these results are doubtful; see the notes after them.", "structure": {"cell": {"a": 5.193, "b": 5.217, "c": 5.573, "alpha": 62.16, "beta": 62.44, "gamma": 61.05}, "sites": [["Mg", "1a", 0, 0, 0], ["Mg", "1a", 0.4959, 0.5137, 0.4991], ["In", "1a", 0.7908, 0.7902, 0.6421], ["Mo", "1a", 0.2921, 0.3075, 0.1163], ["O", "1a", 0.1065, 0.3854, 0.8291], ["O", "1a", 0.1885, 0.9239, 0.3112], ["O", "1a", 0.3777, 0.7005, 0.8191], ["O", "1a", 0.5509, 0.2212, 0.3038], ["O", "1a", 0.6816, 0.1151, 0.8225], ["O", "1a", 0.905, 0.5872, 0.3026]], "relaxed_in": "r²SCAN+U (U = 2.7 eV on Mo)", "starting_structure": "a calculated one from the Alexandria database"}, "values": {"gap_slope_with_pressure_meV_per_GPa": -4.0, "gap_slope_with_log_volume_eV": 0.64, "least_direct_gap_slope_with_log_volume_eV": 0.87, "log_moment_slope_with_log_volume": 0.26, "hydrostatic_bulk_modulus_GPa": 162}, "ground_state": {"method": "r²SCAN+U", "program": "dft", "energy_above_hull_meV_per_atom": 52, "band_gap_eV": 1.28, "magnetic_order": "ferromagnetic"}, "notes_on_the_results": {"notes": ["With 2% less and more volume (steps of 0.02 in ln V), and the shape and atoms relaxed, in the same magnetic order, the pressure changes by +3.39 and −3.09 GPa, which is a bulk modulus of 162 GPa. Each 1% of volume changes a by 0.29%, b by 0.30% and c by 0.39%, and the angles too.", "The r²SCAN+U gap changes by −12 meV when squeezed and by +14 meV when stretched, so dE/d ln V is 0.64 eV and dE/dP is −4.0 meV per GPa.", "The least direct gap changes by −17 meV when squeezed and by +18 meV when stretched, so its dE/d ln V is 0.87 eV and its dE/dP is −5.4 meV per GPa.", "The integral of the spin density's size, which is 0.12 μB per atom, changes by −0.51% when squeezed and by +0.54% when stretched, so d ln m/d ln V is 0.26. The net moment doesn't change.", "A slope of under 1 eV in the volume is within the method's error, so even its sign is unsure."]}, "run_times": {"this_property": ["r²SCAN+U relaxation in a fixed cell, 9 runs (10 atoms, 7×7×7 k-mesh, spin-polarised): from 29 s (1 step) to 2.0 min (6 steps) on 16 vCPUs (AMD EPYC), summing to 11 min.", "r²SCAN+U single point with band energies, 3 runs (10 atoms, 7×7×7 k-mesh, spin-polarised): from 26 s (bands at 158 k-points) to 33 s (bands at 128 k-points) on 16 vCPUs (AMD EPYC), summing to 92 s.", "Together these used 3.5 vCPU-hours."]}}